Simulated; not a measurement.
{"formula": "Rh3Sn2S2", "space_group": "R-3m", "property": "surface energy and work function", "of": {"face": "(1 0 -1 1)", "termination": "half a plane of RhSn, with S at 0.98 Å beneath it as cut"}, "method": {"name": "r²SCAN on a slab", "program": "dft", "known_error": "In our r²SCAN tests, work functions were 0.2 eV too low on average and up to 0.7 (37 faces of 16 crystals), and five elements' mean surface energies within 21% of measurement; compounds' are untested."}, "notes": ["The surface stress is rough: in our test on one face of a metal, it went from 0.8 to 1.9 N/m with the mesh and the thickness.", "The cut leaves half of one plane on each side, and a face that ends in a whole plane can have very different values.", "The cut breaks 11.1 Rh–Sn (2.76 to 2.85 Å), 7.4 Rh–Rh (2.85 Å), 3.7 Rh–S (2.30 Å) and 3.7 Sn–S (2.82 Å) bonds per nm², for the two new faces together.", "The slab is bare and stoichiometric. A learned potential (PET-OMat) chose its cut and starting positions, from which r²SCAN relaxed it. A reconstruction may have been missed, and no other thickness was tried.", "The values leave out spin–orbit coupling."], "caution": "Some of these results are doubtful; see the notes after them.", "values": {"surface_energy_J_per_m2": 1.03, "work_function_eV": 4.74, "tensile_surface_stress_averaged_over_directions_N_per_m": 1.4, "outer_atoms_move_out_from_slab_middle_A": {"Sn": -0.16, "Rh": -0.16}}, "structure": {"cell": {"a": 5.692, "c": 13.306}, "sites": [["Rh", "9d", 0.5, 0, 0.5], ["Sn", "3a", 0, 0, 0], ["Sn", "3b", 0, 0, 0.5], ["S", "6c", 0, 0, 0.2877]], "relaxed_in": "r²SCAN", "starting_structure": "a calculated one from the Materials Project", "slab": {"atoms": 42, "thickness_A": 13.9, "surface_cell": {"a": 5.69, "b": 9.46, "gamma": 90.0}}}, "ground_state": {"method": "r²SCAN", "program": "dft", "energy_above_hull_meV_per_atom": 15, "magnetic_order": "ferromagnetic", "kind_of_order_is_decided_in_this_method": false}, "notes_on_the_results": {"notes": ["The slab loses the crystal's weak moments, of up to 0.15 μB, so its energy is counted from the crystal without them. A run can lose moments even where they would lower its energy, so a slab with moments may be lower.", "The remaining notes are on the crystal's structure and ground state.", "The magnetic order is undecided, since the lowest states are too close to rank with confidence. DFT often gives a metal weak moments that the real one lacks, so this one's may not be real."]}, "run_times": {"this_property": ["The learned potential PET-OMat, first guess at the structure, which DFT may not use (7 atoms): 10 s on 4 vCPUs (AMD EPYC).", "The learned potential PET-OMat, screening and relaxations of candidate slabs, 3 runs (at most 96 atoms): from 45 s (1 face) to 4.2 min (12 faces) on 16 vCPUs (AMD EPYC), summing to 5.9 min.", "r²SCAN relaxation in a fixed cell, 7 runs (spin-polarised, cell with vacuum): from 30 s (21 atoms, 49 k-points, 5 steps) to 3.5 min (42 atoms, 28 k-points, 6 steps) on 16 vCPUs (AMD EPYC), summing to 13 min.", "r²SCAN single point, 14 runs: from 30 s (14 atoms, 900 k-points) to 2.2 min (14 atoms, 900 k-points, spin-polarised) on 16 vCPUs (AMD EPYC), summing to 15 min.", "r²SCAN single point (7 atoms, 1,700 k-points): 58 s on 4 vCPUs (AMD EPYC).", "Together these used 9.1 vCPU-hours.", "These runs were for 4 cuts of its faces together."]}}